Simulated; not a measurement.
{"series": "CH3OH* → CH3O* + H* on Ir(111)", "what_changes": "the layer that covers the face", "about": "These values are gathered from the members' own records, and the series may have further members that aren't given here. A pair of members is compared in the methods that have both. The methods disagree on it if two put it in opposite orders, each by more than any stated margin, and it's otherwise too close to tell if one is within that margin. Signs are counted likewise. A percentage is null where the mean size is within the margin. Agreement between methods doesn't show that they're right.", "quantities": [{"quantity": "the top above the free molecule, in eV", "methods_and_checks": ["Plane-wave PAW DFT. rev-vdW-DF2 made the structures and vibrations, from starts that learned potentials proposed, and r²SCAN+rVV10, optB88-vdW and RPBE are single points on those structures. optB88-vdW is close kin to rev-vdW-DF2, so their agreement shows little. RPBE has no dispersion, so it binds large fragments too weakly, to the slab and to each other. A star marks what is adsorbed. Energies are electronic, with no zero-point energy unless they say so. PET-MAD ran with D3 dispersion. A covered cell keeps its whole layer, and no barrier to getting through that is counted. Against 15 barriers of small molecules on Ru, Rh, Ir and NiAl, derived from measurements (three are those of functionals that match molecular beams, one of them RPBE), the mean absolute error was 0.41 eV (46% of the mean size) in rev-vdW-DF2, 0.50 (55%) in r²SCAN+rVV10, 0.35 (39%) in optB88-vdW and 0.16 (18%) in RPBE. On average rev-vdW-DF2 put the 7 from the gas 0.56 eV (77%) too low, the 5 splittings on the surface 0.29 eV (31%) too low and the 3 recombinations 0.28 eV (22%) too high. In rev-vdW-DF2, 29 differences between them of over 0.2 eV (0.87 on average) were 58% off, and 86% had the right sign. So rev-vdW-DF2 missed our pass mark (0.2 eV and 25%, with differences under 50% off and 85% right in sign). RPBE met it. Trends between faces are barely tested. No measured case had a halogen, a precursor or a large ligand, or was on Mo or a silicide. That check is of clean faces. Among spectators only two values were checked, water's binding among O on Ru and CO's barrier to burning among O on Rh (with 0.44 of a layer, against the measured 0.5), and the mean absolute error was 0.18 eV (20% of the mean size) in rev-vdW-DF2, 0.33 (37%) in r²SCAN+rVV10, 0.18 (21%) in optB88-vdW and 0.27 (30%) in RPBE. These are too few for a pass."], "members": [{"member": "none", "rev-vdW-DF2": 0.0, "r²SCAN+rVV10": -0.13, "optB88-vdW": 0.01, "RPBE": 0.77}, {"member": "(Cp)*, 3 in the cell, or 1.9 a nm² (Cp is cyclopentadienyl, C5H5)", "note": "Its own record lists doubts. ", "rev-vdW-DF2": 0.06, "r²SCAN+rVV10": -0.07, "optB88-vdW": 0.05, "RPBE": 0.92}, {"member": "(EtCp)*, 3 in the cell, or 1.9 a nm² (EtCp is ethylcyclopentadienyl, C7H9)", "note": "Its own record lists doubts.", "rev-vdW-DF2": 0.06, "r²SCAN+rVV10": -0.08, "optB88-vdW": 0.02, "RPBE": 1.17}, {"member": "(MeCp)*, 3 in the cell, or 1.9 a nm² (MeCp is methylcyclopentadienyl, C6H7)", "note": "Its own record lists doubts.", "rev-vdW-DF2": 0.07, "r²SCAN+rVV10": -0.05, "optB88-vdW": 0.05, "RPBE": 0.97}, {"member": "acac*, 3 in the cell, or 1.9 a nm² (acac is acetylacetonate, C5H7O2)", "note": "Its own record lists doubts.", "rev-vdW-DF2": -0.05, "r²SCAN+rVV10": -0.15, "optB88-vdW": -0.07, "RPBE": 0.71}, {"member": "hfac*, 3 in the cell, or 1.9 a nm² (hfac is hexafluoroacetylacetonate, C5HO2F6)", "note": "Its own record lists doubts.", "rev-vdW-DF2": 0.11, "r²SCAN+rVV10": -0.11, "optB88-vdW": 0.1, "RPBE": 1.47}, {"member": "Me-amd*, 4 in the cell, or 2.5 a nm² (Me-amd is N,N'-dimethylacetamidinate, C4H9N2)", "note": "Its own record lists doubts.", "rev-vdW-DF2": -0.03, "r²SCAN+rVV10": -0.13, "optB88-vdW": -0.07, "RPBE": 0.87}, {"member": "CH2CHCH2*, 3 in the cell, or 2.9 a nm²", "note": "Its own record lists doubts.", "rev-vdW-DF2": 0.03, "r²SCAN+rVV10": -0.12, "optB88-vdW": 0.03, "RPBE": 1.09}, {"member": "PF3*, 3 in the cell, or 2.9 a nm²", "note": "Its own record lists doubts.", "rev-vdW-DF2": 0.05, "r²SCAN+rVV10": -0.12, "optB88-vdW": 0.02, "RPBE": 1.06}, {"member": "acac*, 5 in the cell, or 3.1 a nm² (acac is acetylacetonate, C5H7O2)", "note": "Its own record lists doubts. ", "rev-vdW-DF2": 0.47, "r²SCAN+rVV10": 0.32, "optB88-vdW": 0.47, "RPBE": 1.48}, {"member": "CO*, 4 in the cell, or 3.9 a nm²", "note": "Its own record lists doubts.", "rev-vdW-DF2": 0.14, "r²SCAN+rVV10": -0.03, "optB88-vdW": 0.15, "RPBE": 1.14}, {"member": "CO*, 8 in the cell, or 7.8 a nm²", "note": "Its own record lists doubts. ", "rev-vdW-DF2": 0.36, "r²SCAN+rVV10": 0.2, "optB88-vdW": 0.35, "RPBE": 1.56}, {"member": "Cl*, 8 in the cell, or 7.8 a nm²", "note": "Its own record lists doubts. ", "rev-vdW-DF2": 0.8, "r²SCAN+rVV10": 0.73, "optB88-vdW": 0.75, "RPBE": 1.89}, {"member": "O*, 10 in the cell, or 9.7 a nm²", "note": "Its own record lists doubts. ", "rev-vdW-DF2": 0.73, "r²SCAN+rVV10": 0.61, "optB88-vdW": 0.75, "RPBE": 1.63}, {"member": "F*, 14 in the cell, or 13.6 a nm²", "note": "Its own record lists doubts.", "rev-vdW-DF2": -0.26, "r²SCAN+rVV10": -0.41, "optB88-vdW": -0.29, "RPBE": 0.86}], "agreement": {"margin": 0.05, "all methods but RPBE": {"on_each_member's_sign": {"agree": 5, "disagree": 3, "too_close_to_tell": 7}, "on_each_pair's_order": {"agree": 69, "disagree": 0, "too_close_to_tell": 36}}, "all methods": {"on_each_member's_sign": {"agree": 4, "disagree": 9, "too_close_to_tell": 2}, "on_each_pair's_order": {"agree": 62, "disagree": 8, "too_close_to_tell": 35}}, "r²SCAN+rVV10 against rev-vdW-DF2": {"on_each_member's_sign": {"agree": 5, "disagree": 3, "too_close_to_tell": 7}, "on_each_pair's_order": {"agree": 72, "disagree": 0, "too_close_to_tell": 33}, "mean_difference": -0.139, "mean_absolute_difference_as_percent_of_the_mean_size": 64.6, "mean_absolute_difference_in_changes_between_members_as_percent_of_their_mean_size": 12.9}, "optB88-vdW against rev-vdW-DF2": {"on_each_member's_sign": {"agree": 7, "disagree": 0, "too_close_to_tell": 8}, "on_each_pair's_order": {"agree": 82, "disagree": 0, "too_close_to_tell": 23}, "mean_difference": -0.0147, "mean_absolute_difference_as_percent_of_the_mean_size": 9.3, "mean_absolute_difference_in_changes_between_members_as_percent_of_their_mean_size": 7.8}, "RPBE against rev-vdW-DF2": {"on_each_member's_sign": {"agree": 9, "disagree": 1, "too_close_to_tell": 5}, "on_each_pair's_order": {"agree": 78, "disagree": 3, "too_close_to_tell": 24}, "mean_difference": 1.0, "mean_absolute_difference_as_percent_of_the_mean_size": 467.4, "mean_absolute_difference_in_changes_between_members_as_percent_of_their_mean_size": 59.5}}}]}